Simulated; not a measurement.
{"formula": "CrF2", "space_group": "P2_1/c", "property": "relaxed structure and ground state", "method": {"name": "BLYP", "program": "dft", "in_general": "The crystal is relaxed with density functional theory in a plane-wave PAW code, using BLYP, a GGA functional, with spin. DFT starts from a learned potential's guess (PET-MAD or PET-OMat) where that lies near the starting structure, and from the starting structure too where the guess goes far. A few collinear magnetic orders are tried wherever a moment survives, and the relaxation keeps the starting symmetry unless such an order lowers it. All this is at 0 K, for perfectly ordered crystals, without zero-point energy, spin–orbit coupling, a Hubbard U or long-range dispersion forces."}, "structure": {"cell": {"a": 3.773, "b": 4.792, "c": 5.561, "beta": 119.81}, "sites": [["Cr", "2a", 0, 0, 0], ["F", "4e", 0.2207, 0.2074, 0.7925]], "relaxed_in": "BLYP", "starting_structure": "a measured one from the Crystallography Open Database", "before_relaxation": {"space_group": "P2_1/c", "cell": {"a": 3.505, "b": 4.718, "c": 5.561, "beta": 122.27}, "sites": [["Cr", "2a", 0, 0, 0], ["F", "4e", 0.253, 0.203, 0.797]]}}, "values": {"volume_Å3_per_atom": 14.54, "density_g_per_cm3": 3.43, "formation_energy_eV_per_atom": -2.418, "band_gap_eV": 1.54, "least_direct_gap_eV": 1.62, "magnetic_order": "antiferromagnetic", "net_spin_moment_μB_per_formula_unit": 0.0, "largest_atomic_spin_moment_μB": 3.02}, "measured": ["Measured at an unlisted temperature: a = 3.505 Å, b = 4.718 Å, c = 5.561 Å and β = 122.27° (Wyckoff, Crystal Structures, volume 1, 1963; COD 9009095). The relaxed volume is 12.2% larger. In the measured cell, the relaxed fractional coordinates put every atom within 0.11 Å of its measured place."], "notes_on_the_results": {"notes": ["Relaxed CrF₂: space group P2_1/c, 6 atoms in the primitive cell, 14.54 Å³ per atom, 3.43 g/cm³", "Neighbours: Cr has 6 F (4 at 1.99 and 2 at 2.75 Å) [CrF₄ square]. F has 3 Cr (2 at 1.99 and 1 at 2.75 Å, the nearest two 134° apart). The shortest Cr–Cr distance is 3.67 Å.", "The strongest bonds, judged by their lengths, form layers, and the shortest contact between those is Cr–F at 2.75 Å.", "Formation energy: −2.418 eV per atom, from antiferromagnetic bcc Cr (space group Im-3m) and F₂ molecules.", "Magnetism: antiferromagnetic, with no net moment. Spins are opposed in all of the Cr–Cr pairs at 3.67 Å and in none at 3.77 Å. The spins form alternating (001) layers, 2.4 Å apart. The moments within atomic spheres, whose radii are about 0.4 of each atom's shortest bond and so grow with it, are Cr ±3.02 μB.", "This is the lowest state found from 15 collinear starts. On the structure relaxed from parallel spins, rougher runs with fewer k-points give the states these energies in meV per Cr, by the share of Cr–Cr pairs that are opposed: this order (all at 3.68 Å, none at 3.72 Å and none at 4.81 Å), −10.9; all at 3.68 Å, all at 3.72 Å and none at 4.81 Å, −8.2; half at 3.68 Å, none at 3.72 Å and all at 4.81 Å, −6.1; half at 3.68 Å, none at 3.72 Å and none at 4.81 Å, −5.7; parallel, 0. With each relaxed and with the full k-points, this state lies 12.7 meV per Cr below parallel spins. The list leaves out further states, from −2.9 up.", "Band gap (BLYP): 1.54 eV, indirect, from the zone-boundary point k = (0, 0, 0.5) to Γ. The least direct gap is 1.62 eV, at a point near k = (0.13, 0.37, −0.46). Here k is in the reciprocal axes of the conventional cell."]}, "run_times": {"this_calculation": ["BLYP single point, 21 runs (spin-polarised): from 4 s (6 atoms, 72 k-points, light settings) to 8 s (12 atoms, 120 k-points, light settings) on 4 vCPUs, summing to 2.0 min.", "BLYP relaxation, 3 runs (6 atoms, spin-polarised): from 10 s (210 k-points, 2 steps) to 19 s (210 k-points, 9 steps) on 4 vCPUs, summing to 40 s.", "BLYP relaxation, 2 runs (6 atoms, 440 k-points, spin-polarised, 2 steps): 4 to 6 s each on 16 vCPUs (AMD EPYC).", "BLYP single point with band energies, 2 runs (6 atoms, 440 k-points, spin-polarised): 5 s (bands at 292 k-points) and 5 s (bands at 120 k-points) on 16 vCPUs (AMD EPYC).", "BLYP single point with band energies (6 atoms, 440 k-points, bands at 30 k-points, spin-polarised): 11 s on 4 vCPUs (AMD EPYC).", "Together these used 17 vCPU-minutes."]}}